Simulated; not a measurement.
{"formula": "MgMnZrS4", "space_group": "Imma", "property": "electronic permittivity and Born charges", "method": {"name": "HSE06 perturbation theory, with the ions held, on the structure from r²SCAN, in its magnetic order", "program": "dft", "known_error": "In our tests of HSE06 on 15 magnetic insulators, beside four in which it gave no value or didn't finish, the electronic permittivity was typically 6% from the measured one, and no crystal's mean error was much over 10%, except in two compounds of Eu, whose values were 20 and 51% too high."}, "notes": ["The indices and the reflectance, at normal incidence, hold well below the gap and above the vibrations, and the polarisability is by Clausius and Mossotti's relation. A single permittivity is a mean over directions, and the single index and the reflectance follow from the mean electronic permittivity. The principal indices are listed lowest first, and the birefringence is their spread.", "Tensors have x along a and y in the plane of a and b, and a Born tensor is that of the atom at its site's listed position, with a row for each direction of the field. An element's sites are numbered in the structure's order.", "The structure's stability wasn't tested in HSE06.", "The remaining notes are on the crystal's structure and ground state.", "r²SCAN can choose the wrong magnetic order, or give one to a crystal that really has none."], "caution": "Some of these results are doubtful; see the notes after them.", "structure": {"cell": {"a": 7.448, "b": 7.539, "c": 10.75}, "sites": [["Mg", "4e", 0, 0.25, 0.6403], ["Mn", "4c", 0.25, 0.25, 0.25], ["Zr", "4a", 0, 0, 0], ["S", "8h", 0, 0.0202, 0.2374], ["S", "8i", 0.2377, 0.25, 0.0019]], "relaxed_in": "r²SCAN", "starting_structure": "a calculated one from the Alexandria database"}, "values": {"electronic_permittivity": 6.08, "refractive_index": 2.46, "principal_refractive_indices": [2.337, 2.49, 2.562], "birefringence": 0.224, "reflectance_below_the_gap": 0.179, "electronic_polarisability_Å3_per_formula_unit": 22.6, "electronic_permittivity_tensor": [[5.46, 0, 0], [0, 6.56, 0], [0, 0, 6.2]], "born_charges_e": [{"site": "Mg", "mean": 2.46, "tensor": [[2.66, 0, 0], [0, 2.19, 0], [0, 0, 2.53]]}, {"site": "Mn", "mean": 2.3, "tensor": [[2.53, 0, 0.94], [0, 2.11, 0], [1.2, 0, 2.25]]}, {"site": "Zr", "mean": 5.11, "tensor": [[3.2, 0, 0], [0, 6.79, 1.06], [0, 0.76, 5.32]]}, {"site": "S1", "mean": -2.37, "tensor": [[-1.68, 0, 0], [0, -2.22, -0.03], [0, 0.05, -3.22]]}, {"site": "S2", "mean": -2.56, "tensor": [[-2.52, 0, 0.19], [0, -3.33, 0], [0.21, 0, -1.83]]}]}, "ground_state": {"method": "r²SCAN", "program": "dft", "energy_above_hull_meV_per_atom": 45, "magnetic_order": "antiferromagnetic"}, "notes_on_the_results": {"notes": ["Those differ slightly, which adds to the error of any difference between the runs, and can by itself fail a check.", "The field's first k-mesh was too coarse, so HSE06's response is from a finer one.", "Where the gap without exact exchange is narrow or closed, as it is here, HSE06's electronic permittivity can be far off.", "The remaining notes are on the crystal's structure and ground state.", "Calculated moments can open a gap as narrow as this crystal's in one that is really a metal, as r²SCAN's do in TaSe₂, though a real gap may also be wider."]}, "run_times": {"this_property": ["HSE06 single point (28 atoms, 18 k-points, spin-polarised): 3.5 min on 16 vCPUs (Intel Xeon).", "HSE06 DFPT permittivity and Born charges with their ground state (28 atoms, 18 k-points, spin-polarised): 67 min on 32 vCPUs (Intel Xeon).", "PBEsol+U single point, 2 runs (28 atoms, 3×3×3 k-mesh, spin-polarised): 39 to 47 s each on 4 vCPUs (Intel Xeon).", "PBEsol+U single point (28 atoms, 72 k-points, spin-polarised): 48 s on 16 vCPUs (Intel Xeon).", "PBEsol+U search for the lowest filling of the orbitals (28 atoms, 4 k-points, spin-polarised, light settings): 7 s on 4 vCPUs (AMD EPYC).", "PBEsol+U single point with band energies, 2 runs (28 atoms, 72 k-points, spin-polarised): 35 s (bands at 4 k-points) and 63 s (bands at 72 k-points) on 16 vCPUs (Intel Xeon).", "HSE06 DFPT permittivity and Born charges with their ground state (28 atoms, 64 k-points, further k-points of its own for the field's response, spin-polarised): 3.0 h on 32 vCPUs (Intel Xeon).", "Together these used 134 vCPU-hours."]}}